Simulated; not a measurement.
{"material": "amorphous Si₀.₈Ti₀.₂O₁.₇₁N₀.₁₉ on 4H-SiC", "family": "amorphous insulators on GaN and silicon carbide", "design": {"channel": "4H-SiC", "host": "Si", "guest": "Ti", "share": 0.2, "nitrogen": 0.1}, "what": "one periodic stack of amorphous Si₀.₈Ti₀.₂O₁.₇₁N₀.₁₉ and 4H-SiC(0001), with two interfaces", "formula": "Ti7C120H24N8O70Si148", "method": "Quenched from the melt with the learned potential PET-MAD, and partly relaxed in r²SCAN with the channel's inner planes held. The barriers use this stack's line-up, HSE06 edges for the channel, and dielectric-dependent PBE0 edges for the vibrating glass. The channel is two mirrored halves, whose backs are capped with hydrogen and face each other across a gap.", "check_against_measurements": {"summary": "Barriers for holes were compared with 18 photoemission values from three groups, mostly of simple oxides on GaN. A change of insulator within one group's values was 0.63 eV off, against 1.03 eV for predicting no change, but among the metal oxides alone it was hardly better than predicting no change. Barriers for electrons failed the same check (1.6 eV off, no better than no change), and oxynitrides, the interface's own dipole and the other properties are unchecked.", "properties": {"barrier for holes": {"bar": "missed, with an error in a change of 0.63 eV, where 0.5 was allowed and predicting no change gives 1.03", "least_change_taken_as_resolved": "0.65 eV"}}, "failed": {"barrier for electrons": "an error in a change of 1.63 eV, against a bar of 0.50 and 1.60 for predicting no change"}}, "known_limit": "Against 12 measured cases on GaN and SiC, ten of this method's conduction edges were within about 0.8 eV, as often high as low. MgO's was about 3 eV too low, and that of an oxide of Al and Ti 1.5 eV too high. So a change in the barrier for electrons between insulators was no better than predicting none.", "caveats": ["By our own rule, a cell is partly crystallised if its cations' strongest Bragg peak is over half a perfect crystal's. Glassy ones have 0.15 to 0.4 of it, and some lie between.", "The hybrid's gaps of these glasses can miss those of real films by about 2 eV either way. Silica's is 9.9 eV against a measured 8.9 (Afanas'ev and Stesmans, 2000), and MgO's barriers on GaN are 2.3 eV for holes and 0.1 for electrons, against a measured 1.2 and 2.8 (Supardan and colleagues, 2019)."], "against_photoemission": "This very pair wasn't compared. In the check's SiO₂ on 4H-SiC, the insulator's conduction edge over the channel's valence edge is 0.13 eV above one group's measured value, and the barrier for holes is 0.88 eV above one group's measured value. Nitrogen moves the valence edge, and this design may miss by another amount.", "quench_ps": 13.8, "partly_crystallised": false, "strongest_bragg_peak_of_the_cations": 0.23, "barriers_ev": {"electrons": 1.454, "holes": 2.295}, "r2scan_gap_at_one_k_point_ev": 2.709, "largest_force_left_ev_angstrom": 0.086, "structure_from_learned_potential": {"lattice_angstrom": [[9.228, 5.328, 0.0], [-9.228, 5.328, 0.0], [0.0, 0.0, 45.025]], "sites_fractional": [["Si", 0.0029, 0.5046, 0.607], ["Si", 0.1682, 0.8341, 0.6072], ["Si", 0.0037, 0.001, 0.6077], ["Si", 0.1679, 0.3348, 0.6099], ["Si", 0.3359, 0.6681, 0.6073], ["Si", 0.3318, 0.1677, 0.6088], ["Si", 0.5058, 0.5047, 0.6077], ["Si", 0.6749, 0.8352, 0.6098], ["Si", 0.4989, 0.9987, 0.6091], ["Si", 0.6705, 0.3429, 0.6113], ["Si", 0.8365, 0.6752, 0.6088], ["Si", 0.8361, 0.1698, 0.6088], ["C", 0.1695, 0.6683, 0.5934], ["C", 0.3352, 0.0028, 0.5945], ["C", 0.1679, 0.17, 0.5948], ["C", 0.3348, 0.5003, 0.5956], ["C", 0.5058, 0.8355, 0.5952], ["C", 0.5017, 0.3342, 0.5955], ["C", 0.6694, 0.67, 0.5936], ["C", 0.8366, 0.0041, 0.5948], ["C", 0.6673, 0.1707, 0.5973], ["C", 0.835, 0.5051, 0.595], ["C", 0.0039, 0.8357, 0.5937], ["C", 0.0023, 0.3355, 0.595], ["Si", 0.1669, 0.6669, 0.5521], ["Si", 0.3337, 0.0007, 0.5527], ["Si", 0.1667, 0.1673, 0.5528], ["Si", 0.3333, 0.4998, 0.5529], ["Si", 0.5015, 0.8338, 0.553], ["Si", 0.5007, 0.3332, 0.5531], ["Si", 0.6671, 0.6675, 0.5525], ["Si", 0.8335, 0.0006, 0.5529], ["Si", 0.6664, 0.1675, 0.5536], ["Si", 0.833, 0.5009, 0.553], ["Si", 0.0005, 0.8334, 0.5523], ["Si", 0.0005, 0.3332, 0.5528], ["C", 0.1667, 0.5, 0.5389], ["C", 0.3333, 0.8333, 0.5389], ["C", 0.1667, 1.0, 0.5389], ["C", 0.3333, 0.3333, 0.5389], ["C", 0.5, 0.6667, 0.5389], ["C", 0.5, 0.1667, 0.5389], ["C", 0.6667, 0.5, 0.5389], ["C", 0.8333, 0.8333, 0.5389], ["C", 0.6667, 1.0, 0.5389], ["C", 0.8333, 0.3333, 0.5389], ["C", 0.0, 0.6667, 0.5389], ["C", 0.0, 0.1667, 0.5389], ["Si", 0.1667, 0.5, 0.4968], ["Si", 0.3333, 0.8333, 0.4968], ["Si", 0.1667, 1.0, 0.4968], ["Si", 0.3333, 0.3333, 0.4968], ["Si", 0.5, 0.6667, 0.4968], ["Si", 0.5, 0.1667, 0.4968], ["Si", 0.6667, 0.5, 0.4968], ["Si", 0.8333, 0.8333, 0.4968], ["Si", 0.6667, 1.0, 0.4968], ["Si", 0.8333, 0.3333, 0.4968], ["Si", 0.0, 0.6667, 0.4968], ["Si", 0.0, 0.1667, 0.4968], ["C", 0.1667, 0.6667, 0.4828], ["C", 0.3333, 0.0, 0.4828], ["C", 0.1667, 0.1667, 0.4828], ["C", 0.3333, 0.5, 0.4828], ["C", 0.5, 0.8333, 0.4828], ["C", 0.5, 0.3333, 0.4828], ["C", 0.6667, 0.6667, 0.4828], ["C", 0.8333, 0.0, 0.4828], ["C", 0.6667, 0.1667, 0.4828], ["C", 0.8333, 0.5, 0.4828], ["C", 0.0, 0.8333, 0.4828], ["C", 0.0, 0.3333, 0.4828], ["Si", 0.1667, 0.6667, 0.4409], ["Si", 0.3333, 0.0, 0.4409], ["Si", 0.1667, 0.1667, 0.4409], ["Si", 0.3333, 0.5, 0.4409], ["Si", 0.5, 0.8333, 0.4409], ["Si", 0.5, 0.3333, 0.4409], ["Si", 0.6667, 0.6667, 0.4409], ["Si", 0.8333, 0.0, 0.4409], ["Si", 0.6667, 0.1667, 0.4409], ["Si", 0.8333, 0.5, 0.4409], ["Si", 0.0, 0.8333, 0.4409], ["Si", 0.0, 0.3333, 0.4409], ["C", 1.0, 0.5, 0.427], ["C", 0.1667, 0.8333, 0.427], ["C", 0.0, 0.0, 0.427], ["C", 0.1667, 0.3333, 0.427], ["C", 0.3333, 0.6667, 0.427], ["C", 0.3333, 0.1667, 0.427], ["C", 0.5, 0.5, 0.427], ["C", 0.6667, 0.8333, 0.427], ["C", 0.5, 1.0, 0.427], ["C", 0.6667, 0.3333, 0.427], ["C", 0.8333, 0.6667, 0.427], ["C", 0.8333, 0.1667, 0.427], ["Si", 1.0, 0.5, 0.385], ["Si", 0.1667, 0.8333, 0.385], ["Si", 0.0, 0.0, 0.385], ["Si", 0.1667, 0.3333, 0.385], ["Si", 0.3333, 0.6667, 0.385], ["Si", 0.3333, 0.1667, 0.385], ["Si", 0.5, 0.5, 0.385], ["Si", 0.6667, 0.8333, 0.385], ["Si", 0.5, 1.0, 0.385], ["Si", 0.6667, 0.3333, 0.385], ["Si", 0.8333, 0.6667, 0.385], ["Si", 0.8333, 0.1667, 0.385], ["C", 0.1667, 0.6667, 0.371], ["C", 0.3333, 0.0, 0.371], ["C", 0.1667, 0.1667, 0.371], ["C", 0.3333, 0.5, 0.371], ["C", 0.5, 0.8333, 0.371], ["C", 0.5, 0.3333, 0.371], ["C", 0.6667, 0.6667, 0.371], ["C", 0.8333, 0.0, 0.371], ["C", 0.6667, 0.1667, 0.371], ["C", 0.8333, 0.5, 0.371], ["C", 0.0, 0.8333, 0.371], ["C", 0.0, 0.3333, 0.371], ["H", 0.1667, 0.6667, 0.3472], ["H", 0.3333, 0.0, 0.3472], ["H", 0.1667, 0.1667, 0.3472], ["H", 0.3333, 0.5, 0.3472], ["H", 0.5, 0.8333, 0.3472], ["H", 0.5, 0.3333, 0.3472], ["H", 0.6667, 0.6667, 0.3472], ["H", 0.8333, 0.0, 0.3472], ["H", 0.6667, 0.1667, 0.3472], ["H", 0.8333, 0.5, 0.3472], ["H", 0.0, 0.8333, 0.3472], ["H", 0.0, 0.3333, 0.3472], ["Si", 0.0024, 0.5007, 0.999], ["Si", 0.1629, 0.8402, 0.9998], ["Si", 0.9952, 0.0005, 0.001], ["Si", 0.1724, 0.3402, 0.9991], ["Si", 0.3339, 0.6735, 0.0013], ["Si", 0.3279, 0.1638, 0.0013], ["Si", 0.4978, 0.504, 0.0026], ["Si", 0.6678, 0.8371, 0.0006], ["Si", 0.5034, 0.0087, 0.0005], ["Si", 0.6621, 0.338, 0.9985], ["Si", 0.8322, 0.6717, 0.0001], ["Si", 0.8428, 0.1764, 0.9989], ["C", 0.1645, 0.6719, 0.013], ["C", 0.3334, 0.0009, 0.0146], ["C", 0.1637, 0.1686, 0.0136], ["C", 0.3325, 0.5054, 0.0151], ["C", 0.5026, 0.84, 0.0137], ["C", 0.4961, 0.3333, 0.0141], ["C", 0.6662, 0.6696, 0.0149], ["C", 0.8322, 0.0052, 0.0142], ["C", 0.6721, 0.1752, 0.0126], ["C", 0.833, 0.5028, 0.0118], ["C", 0.9977, 0.8359, 0.015], ["C", 0.0057, 0.3385, 0.0144], ["Si", 0.1657, 0.6674, 0.0555], ["Si", 0.3332, 0.9998, 0.0562], ["Si", 0.1657, 0.1671, 0.0559], ["Si", 0.3325, 0.5006, 0.0565], ["Si", 0.5008, 0.8347, 0.056], ["Si", 0.4995, 0.3329, 0.0561], ["Si", 0.6669, 0.6675, 0.0564], ["Si", 0.8332, 0.0013, 0.056], ["Si", 0.6683, 0.1687, 0.0554], ["Si", 0.8333, 0.5002, 0.0551], ["Si", 0.9996, 0.8336, 0.0563], ["Si", 0.0013, 0.3341, 0.0559], ["C", 0.1667, 0.5, 0.0698], ["C", 0.3333, 0.8333, 0.0698], ["C", 0.1667, 1.0, 0.0698], ["C", 0.3333, 0.3333, 0.0698], ["C", 0.5, 0.6667, 0.0698], ["C", 0.5, 0.1667, 0.0698], ["C", 0.6667, 0.5, 0.0698], ["C", 0.8333, 0.8333, 0.0698], ["C", 0.6667, 1.0, 0.0698], ["C", 0.8333, 0.3333, 0.0698], ["C", 0.0, 0.6667, 0.0698], ["C", 0.0, 0.1667, 0.0698], ["Si", 0.1667, 0.5, 0.1118], ["Si", 0.3333, 0.8333, 0.1118], ["Si", 0.1667, 1.0, 0.1118], ["Si", 0.3333, 0.3333, 0.1118], ["Si", 0.5, 0.6667, 0.1118], ["Si", 0.5, 0.1667, 0.1118], ["Si", 0.6667, 0.5, 0.1118], ["Si", 0.8333, 0.8333, 0.1118], ["Si", 0.6667, 1.0, 0.1118], ["Si", 0.8333, 0.3333, 0.1118], ["Si", 0.0, 0.6667, 0.1118], ["Si", 0.0, 0.1667, 0.1118], ["C", 0.1667, 0.6667, 0.1258], ["C", 0.3333, 0.0, 0.1258], ["C", 0.1667, 0.1667, 0.1258], ["C", 0.3333, 0.5, 0.1258], ["C", 0.5, 0.8333, 0.1258], ["C", 0.5, 0.3333, 0.1258], ["C", 0.6667, 0.6667, 0.1258], ["C", 0.8333, 0.0, 0.1258], ["C", 0.6667, 0.1667, 0.1258], ["C", 0.8333, 0.5, 0.1258], ["C", 0.0, 0.8333, 0.1258], ["C", 0.0, 0.3333, 0.1258], ["Si", 0.1667, 0.6667, 0.1678], ["Si", 0.3333, 0.0, 0.1678], ["Si", 0.1667, 0.1667, 0.1678], ["Si", 0.3333, 0.5, 0.1678], ["Si", 0.5, 0.8333, 0.1678], ["Si", 0.5, 0.3333, 0.1678], ["Si", 0.6667, 0.6667, 0.1678], ["Si", 0.8333, 0.0, 0.1678], ["Si", 0.6667, 0.1667, 0.1678], ["Si", 0.8333, 0.5, 0.1678], ["Si", 0.0, 0.8333, 0.1678], ["Si", 0.0, 0.3333, 0.1678], ["C", 1.0, 0.5, 0.1816], ["C", 0.1667, 0.8333, 0.1816], ["C", 0.0, 0.0, 0.1816], ["C", 0.1667, 0.3333, 0.1816], ["C", 0.3333, 0.6667, 0.1816], ["C", 0.3333, 0.1667, 0.1816], ["C", 0.5, 0.5, 0.1816], ["C", 0.6667, 0.8333, 0.1816], ["C", 0.5, 1.0, 0.1816], ["C", 0.6667, 0.3333, 0.1816], ["C", 0.8333, 0.6667, 0.1816], ["C", 0.8333, 0.1667, 0.1816], ["Si", 1.0, 0.5, 0.2237], ["Si", 0.1667, 0.8333, 0.2237], ["Si", 0.0, 0.0, 0.2237], ["Si", 0.1667, 0.3333, 0.2237], ["Si", 0.3333, 0.6667, 0.2237], ["Si", 0.3333, 0.1667, 0.2237], ["Si", 0.5, 0.5, 0.2237], ["Si", 0.6667, 0.8333, 0.2237], ["Si", 0.5, 1.0, 0.2237], ["Si", 0.6667, 0.3333, 0.2237], ["Si", 0.8333, 0.6667, 0.2237], ["Si", 0.8333, 0.1667, 0.2237], ["C", 0.1667, 0.6667, 0.2377], ["C", 0.3333, 0.0, 0.2377], ["C", 0.1667, 0.1667, 0.2377], ["C", 0.3333, 0.5, 0.2377], ["C", 0.5, 0.8333, 0.2377], ["C", 0.5, 0.3333, 0.2377], ["C", 0.6667, 0.6667, 0.2377], ["C", 0.8333, 0.0, 0.2377], ["C", 0.6667, 0.1667, 0.2377], ["C", 0.8333, 0.5, 0.2377], ["C", 0.0, 0.8333, 0.2377], ["C", 0.0, 0.3333, 0.2377], ["H", 0.1667, 0.6667, 0.2615], ["H", 0.3333, 0.0, 0.2615], ["H", 0.1667, 0.1667, 0.2615], ["H", 0.3333, 0.5, 0.2615], ["H", 0.5, 0.8333, 0.2615], ["H", 0.5, 0.3333, 0.2615], ["H", 0.6667, 0.6667, 0.2615], ["H", 0.8333, 0.0, 0.2615], ["H", 0.6667, 0.1667, 0.2615], ["H", 0.8333, 0.5, 0.2615], ["H", 0.0, 0.8333, 0.2615], ["H", 0.0, 0.3333, 0.2615], ["O", 0.0871, 0.2829, 0.747], ["O", 0.4896, 0.8701, 0.9227], ["Si", 0.4834, 0.3201, 0.7693], ["Si", 0.602, 0.4606, 0.6678], ["O", 0.6535, 0.4083, 0.7644], ["Si", 0.4357, 0.8651, 0.8574], ["O", 0.4851, 0.5032, 0.9669], ["O", 0.1375, 0.0575, 0.917], ["O", 0.2501, 0.919, 0.7943], ["O", 0.2825, 0.8573, 0.8656], ["N", 0.9902, 0.3078, 0.6942], ["Si", 0.3236, 0.8185, 0.6565], ["O", 0.2254, 0.898, 0.7385], ["O", 0.0018, 0.5039, 0.6434], ["O", 0.3555, 0.0684, 0.694], ["O", 0.0104, 0.4807, 0.9631], ["N", 0.1869, 0.2015, 0.6993], ["O", 0.8598, 0.9953, 0.6857], ["O", 0.5122, 0.0352, 0.9649], ["Si", 0.6394, 0.5108, 0.8762], ["O", 0.5154, 0.7067, 0.7304], ["O", 0.8273, 0.6929, 0.964], ["O", 0.2134, 0.6695, 0.915], ["O", 0.3098, 0.8025, 0.692], ["O", 0.8153, 0.2774, 0.866], ["Si", 0.3179, 0.1844, 0.6803], ["O", 0.3018, 0.4859, 0.6958], ["Si", 0.5239, 0.8428, 0.7464], ["Si", 0.2607, 0.0138, 0.7653], ["Ti", 0.1365, 0.0951, 0.8766], ["O", 0.9994, 0.7375, 0.9048], ["O", 0.1894, 0.6519, 0.808], ["O", 0.4149, 0.3262, 0.9256], ["Si", 0.3567, 0.4286, 0.9421], ["Ti", 0.4682, 0.5231, 0.7162], ["O", 0.1649, 0.0917, 0.7594], ["O", 0.4323, 0.7207, 0.8688], ["O", 0.322, 0.9813, 0.9213], ["Si", 0.4529, 0.2539, 0.8351], ["Si", 0.0199, 0.3456, 0.9464], ["O", 0.8826, 0.5362, 0.6945], ["O", 0.6002, 0.3676, 0.8563], ["O", 0.6762, 0.4681, 0.9086], ["Si", 0.8354, 0.6531, 0.7084], ["O", 0.9182, 0.8097, 0.6931], ["Si", 0.4816, 0.0146, 0.9298], ["Si", 0.3801, 0.5603, 0.8807], ["O", 0.3296, 0.6794, 0.6437], ["N", 0.6571, 0.5755, 0.698], ["Si", 0.0367, 0.5271, 0.8216], ["O", 0.641, 0.3444, 0.9622], ["Si", 0.3639, 0.7038, 0.9305], ["Ti", 0.8553, 0.4836, 0.7613], ["Ti", 0.1315, 0.7109, 0.8851], ["O", 0.8377, 0.7022, 0.6442], ["Si", 0.3154, 0.809, 0.7987], ["Si", 0.9828, 0.3422, 0.7342], ["Si", 0.1642, 0.3386, 0.6827], ["O", 0.3945, 0.7924, 0.7693], ["Si", 0.8527, 0.1357, 0.6798], ["N", 0.3913, 0.5681, 0.9187], ["Si", 0.6894, 0.1078, 0.7323], ["O", 0.9103, 0.5195, 0.8001], ["O", 0.1851, 0.8268, 0.6435], ["O", 0.0333, 0.5048, 0.7445], ["O", 0.8241, 0.8354, 0.9143], ["O", 0.1519, 0.8631, 0.9639], ["O", 0.7764, 0.6628, 0.8675], ["O", 0.5729, 0.0013, 0.8727], ["O", 0.0265, 0.3739, 0.8269], ["O", 0.7115, 0.1259, 0.6961], ["O", 0.4476, 0.8699, 0.8219], ["Si", 0.8609, 0.8624, 0.6634], ["O", 0.0221, 0.1674, 0.8699], ["O", 0.4272, 0.1473, 0.7627], ["O", 0.0075, 0.9129, 0.865], ["O", 0.6875, 0.8384, 0.9642], ["O", 0.6907, 0.9743, 0.7509], ["O", 0.5133, 0.1429, 0.833], ["O", 0.575, 0.1859, 0.9145], ["O", 0.47, 0.967, 0.6453], ["O", 0.7059, 0.8409, 0.6455], ["O", 0.9727, 0.9768, 0.9645], ["O", 0.0005, 0.9857, 0.6435], ["O", 0.496, 0.5169, 0.8698], ["O", 0.84, 0.1855, 0.6459], ["Si", 0.3406, 0.9368, 0.7128], ["Si", 0.2049, 0.2344, 0.7385], ["N", 0.6875, 0.3765, 0.6501], ["O", 0.8804, 0.2003, 0.9629], ["O", 0.4427, 0.3257, 0.8045], ["O", 0.0316, 0.5741, 0.8567], ["N", 0.1845, 0.3552, 0.9597], ["Si", 0.5719, 0.333, 0.9298], ["Si", 0.2128, 0.0077, 0.9421], ["Si", 0.8993, 0.7892, 0.888], ["O", 0.3065, 0.1916, 0.8548], ["O", 0.0074, 0.35, 0.9116], ["O", 0.3133, 0.1629, 0.6448], ["O", 0.4613, 0.3389, 0.687], ["N", 0.384, 0.3694, 0.7462], ["N", 0.8051, 0.2691, 0.7462], ["Si", 0.8278, 0.8355, 0.95], ["O", 0.3409, 0.6875, 0.9657], ["O", 0.1652, 0.3318, 0.6466], ["O", 0.2221, 0.45, 0.8696], ["Ti", 0.0221, 0.3359, 0.8682], ["Ti", 0.8646, 0.4027, 0.6699], ["Ti", 0.6329, 0.1919, 0.8675], ["O", 0.5006, 0.9788, 0.7282], ["O", 0.5199, 0.5093, 0.6436], ["O", 0.8725, 0.6493, 0.7431], ["O", 0.306, 0.1413, 0.9654]]}, "structure_after_r2scan": {"lattice_angstrom": [[9.228, 5.328, 0.0], [-9.228, 5.328, 0.0], [0.0, 0.0, 45.025]], "sites_fractional": [["Si", 0.0013, 0.501, 0.6066], ["Si", 0.1665, 0.8308, 0.607], ["Si", 0.0016, 0.9969, 0.6078], ["Si", 0.1654, 0.3306, 0.6098], ["Si", 0.3341, 0.6644, 0.607], ["Si", 0.3296, 0.163, 0.6087], ["Si", 0.5038, 0.501, 0.6077], ["Si", 0.6724, 0.831, 0.6096], ["Si", 0.4967, 0.9947, 0.6089], ["Si", 0.668, 0.3382, 0.611], ["Si", 0.8347, 0.6714, 0.6085], ["Si", 0.833, 0.1653, 0.6088], ["C", 0.1677, 0.665, 0.5932], ["C", 0.3337, 0.9997, 0.5943], ["C", 0.1661, 0.1664, 0.595], ["C", 0.3329, 0.4968, 0.5956], ["C", 0.5041, 0.8321, 0.595], ["C", 0.4992, 0.3306, 0.5955], ["C", 0.6673, 0.6661, 0.5935], ["C", 0.8349, 0.0009, 0.5949], ["C", 0.6652, 0.1668, 0.5971], ["C", 0.8335, 0.5016, 0.595], ["C", 0.0023, 0.8325, 0.5936], ["C", 0.0001, 0.3316, 0.595], ["Si", 0.1665, 0.6664, 0.552], ["Si", 0.3334, 0.0002, 0.5526], ["Si", 0.1663, 0.1667, 0.5529], ["Si", 0.333, 0.4992, 0.553], ["Si", 0.5015, 0.8332, 0.553], ["Si", 0.5003, 0.3325, 0.5532], ["Si", 0.6668, 0.6668, 0.5525], ["Si", 0.8334, 0.0002, 0.553], ["Si", 0.6659, 0.1668, 0.5536], ["Si", 0.8328, 0.5005, 0.553], ["Si", 0.0004, 0.8329, 0.5523], ["Si", 0.0002, 0.3325, 0.5528], ["C", 0.1667, 0.5, 0.5389], ["C", 0.3333, 0.8333, 0.5389], ["C", 0.1667, 1.0, 0.5389], ["C", 0.3333, 0.3333, 0.5389], ["C", 0.5, 0.6667, 0.5389], ["C", 0.5, 0.1667, 0.5389], ["C", 0.6667, 0.5, 0.5389], ["C", 0.8333, 0.8333, 0.5389], ["C", 0.6667, 1.0, 0.5389], ["C", 0.8333, 0.3333, 0.5389], ["C", 0.0, 0.6667, 0.5389], ["C", 0.0, 0.1667, 0.5389], ["Si", 0.1667, 0.5, 0.4968], ["Si", 0.3333, 0.8333, 0.4968], ["Si", 0.1667, 1.0, 0.4968], ["Si", 0.3333, 0.3333, 0.4968], ["Si", 0.5, 0.6667, 0.4968], ["Si", 0.5, 0.1667, 0.4968], ["Si", 0.6667, 0.5, 0.4968], ["Si", 0.8333, 0.8333, 0.4968], ["Si", 0.6667, 1.0, 0.4968], ["Si", 0.8333, 0.3333, 0.4968], ["Si", 0.0, 0.6667, 0.4968], ["Si", 0.0, 0.1667, 0.4968], ["C", 0.1667, 0.6667, 0.4828], ["C", 0.3333, 0.0, 0.4828], ["C", 0.1667, 0.1667, 0.4828], ["C", 0.3333, 0.5, 0.4828], ["C", 0.5, 0.8333, 0.4828], ["C", 0.5, 0.3333, 0.4828], ["C", 0.6667, 0.6667, 0.4828], ["C", 0.8333, 0.0, 0.4828], ["C", 0.6667, 0.1667, 0.4828], ["C", 0.8333, 0.5, 0.4828], ["C", 0.0, 0.8333, 0.4828], ["C", 0.0, 0.3333, 0.4828], ["Si", 0.1667, 0.6667, 0.4409], ["Si", 0.3333, 0.0, 0.4409], ["Si", 0.1667, 0.1667, 0.4409], ["Si", 0.3333, 0.5, 0.4409], ["Si", 0.5, 0.8333, 0.4409], ["Si", 0.5, 0.3333, 0.4409], ["Si", 0.6667, 0.6667, 0.4409], ["Si", 0.8333, 0.0, 0.4409], ["Si", 0.6667, 0.1667, 0.4409], ["Si", 0.8333, 0.5, 0.4409], ["Si", 0.0, 0.8333, 0.4409], ["Si", 0.0, 0.3333, 0.4409], ["C", 1.0, 0.5, 0.427], ["C", 0.1667, 0.8333, 0.427], ["C", 0.0, 0.0, 0.427], ["C", 0.1667, 0.3333, 0.427], ["C", 0.3333, 0.6667, 0.427], ["C", 0.3333, 0.1667, 0.427], ["C", 0.5, 0.5, 0.427], ["C", 0.6667, 0.8333, 0.427], ["C", 0.5, 1.0, 0.427], ["C", 0.6667, 0.3333, 0.427], ["C", 0.8333, 0.6667, 0.427], ["C", 0.8333, 0.1667, 0.427], ["Si", 1.0, 0.5, 0.385], ["Si", 0.1667, 0.8333, 0.385], ["Si", 0.0, 0.0, 0.385], ["Si", 0.1667, 0.3333, 0.385], ["Si", 0.3333, 0.6667, 0.385], ["Si", 0.3333, 0.1667, 0.385], ["Si", 0.5, 0.5, 0.385], ["Si", 0.6667, 0.8333, 0.385], ["Si", 0.5, 1.0, 0.385], ["Si", 0.6667, 0.3333, 0.385], ["Si", 0.8333, 0.6667, 0.385], ["Si", 0.8333, 0.1667, 0.385], ["C", 0.1667, 0.6667, 0.371], ["C", 0.3333, 0.0, 0.371], ["C", 0.1667, 0.1667, 0.371], ["C", 0.3333, 0.5, 0.371], ["C", 0.5, 0.8333, 0.371], ["C", 0.5, 0.3333, 0.371], ["C", 0.6667, 0.6667, 0.371], ["C", 0.8333, 0.0, 0.371], ["C", 0.6667, 0.1667, 0.371], ["C", 0.8333, 0.5, 0.371], ["C", 0.0, 0.8333, 0.371], ["C", 0.0, 0.3333, 0.371], ["H", 0.1667, 0.6667, 0.3472], ["H", 0.3333, 0.0, 0.3472], ["H", 0.1667, 0.1667, 0.3472], ["H", 0.3333, 0.5, 0.3472], ["H", 0.5, 0.8333, 0.3472], ["H", 0.5, 0.3333, 0.3472], ["H", 0.6667, 0.6667, 0.3472], ["H", 0.8333, 0.0, 0.3472], ["H", 0.6667, 0.1667, 0.3472], ["H", 0.8333, 0.5, 0.3472], ["H", 0.0, 0.8333, 0.3472], ["H", 0.0, 0.3333, 0.3472], ["Si", 0.0017, 0.4976, 0.9988], ["Si", 0.1625, 0.8364, 0.0001], ["Si", 0.9944, 0.9976, 0.0008], ["Si", 0.1718, 0.3368, 0.9991], ["Si", 0.3338, 0.6705, 0.0012], ["Si", 0.3275, 0.1605, 0.0012], ["Si", 0.4971, 0.5011, 0.0024], ["Si", 0.6671, 0.8343, 0.0005], ["Si", 0.5027, 0.005, 0.0005], ["Si", 0.6612, 0.3347, 0.9985], ["Si", 0.8316, 0.6688, 0.0001], ["Si", 0.8416, 0.173, 0.9991], ["C", 0.1643, 0.6687, 0.0129], ["C", 0.3333, 0.9984, 0.0146], ["C", 0.1635, 0.1659, 0.0135], ["C", 0.3324, 0.5029, 0.015], ["C", 0.502, 0.8372, 0.0137], ["C", 0.4957, 0.3309, 0.014], ["C", 0.6654, 0.6668, 0.0148], ["C", 0.8317, 0.0027, 0.0142], ["C", 0.671, 0.1722, 0.0125], ["C", 0.8326, 0.5002, 0.0116], ["C", 0.9974, 0.8334, 0.015], ["C", 0.0048, 0.3358, 0.0144], ["Si", 0.1657, 0.6668, 0.0555], ["Si", 0.3332, 0.9993, 0.0561], ["Si", 0.1655, 0.1665, 0.0558], ["Si", 0.3323, 0.5001, 0.0563], ["Si", 0.5008, 0.8342, 0.0559], ["Si", 0.4992, 0.3323, 0.0559], ["Si", 0.6666, 0.6669, 0.0562], ["Si", 0.833, 0.0008, 0.0559], ["Si", 0.6681, 0.1682, 0.0553], ["Si", 0.8332, 0.4998, 0.055], ["Si", 0.9995, 0.8331, 0.0562], ["Si", 0.0012, 0.3337, 0.0558], ["C", 0.1667, 0.5, 0.0698], ["C", 0.3333, 0.8333, 0.0698], ["C", 0.1667, 1.0, 0.0698], ["C", 0.3333, 0.3333, 0.0698], ["C", 0.5, 0.6667, 0.0698], ["C", 0.5, 0.1667, 0.0698], ["C", 0.6667, 0.5, 0.0698], ["C", 0.8333, 0.8333, 0.0698], ["C", 0.6667, 1.0, 0.0698], ["C", 0.8333, 0.3333, 0.0698], ["C", 0.0, 0.6667, 0.0698], ["C", 0.0, 0.1667, 0.0698], ["Si", 0.1667, 0.5, 0.1118], ["Si", 0.3333, 0.8333, 0.1118], ["Si", 0.1667, 1.0, 0.1118], ["Si", 0.3333, 0.3333, 0.1118], ["Si", 0.5, 0.6667, 0.1118], ["Si", 0.5, 0.1667, 0.1118], ["Si", 0.6667, 0.5, 0.1118], ["Si", 0.8333, 0.8333, 0.1118], ["Si", 0.6667, 1.0, 0.1118], ["Si", 0.8333, 0.3333, 0.1118], ["Si", 0.0, 0.6667, 0.1118], ["Si", 0.0, 0.1667, 0.1118], ["C", 0.1667, 0.6667, 0.1258], ["C", 0.3333, 0.0, 0.1258], ["C", 0.1667, 0.1667, 0.1258], ["C", 0.3333, 0.5, 0.1258], ["C", 0.5, 0.8333, 0.1258], ["C", 0.5, 0.3333, 0.1258], ["C", 0.6667, 0.6667, 0.1258], ["C", 0.8333, 0.0, 0.1258], ["C", 0.6667, 0.1667, 0.1258], ["C", 0.8333, 0.5, 0.1258], ["C", 0.0, 0.8333, 0.1258], ["C", 0.0, 0.3333, 0.1258], ["Si", 0.1667, 0.6667, 0.1678], ["Si", 0.3333, 0.0, 0.1678], ["Si", 0.1667, 0.1667, 0.1678], ["Si", 0.3333, 0.5, 0.1678], ["Si", 0.5, 0.8333, 0.1678], ["Si", 0.5, 0.3333, 0.1678], ["Si", 0.6667, 0.6667, 0.1678], ["Si", 0.8333, 0.0, 0.1678], ["Si", 0.6667, 0.1667, 0.1678], ["Si", 0.8333, 0.5, 0.1678], ["Si", 0.0, 0.8333, 0.1678], ["Si", 0.0, 0.3333, 0.1678], ["C", 1.0, 0.5, 0.1816], ["C", 0.1667, 0.8333, 0.1816], ["C", 0.0, 0.0, 0.1816], ["C", 0.1667, 0.3333, 0.1816], ["C", 0.3333, 0.6667, 0.1816], ["C", 0.3333, 0.1667, 0.1816], ["C", 0.5, 0.5, 0.1816], ["C", 0.6667, 0.8333, 0.1816], ["C", 0.5, 1.0, 0.1816], ["C", 0.6667, 0.3333, 0.1816], ["C", 0.8333, 0.6667, 0.1816], ["C", 0.8333, 0.1667, 0.1816], ["Si", 1.0, 0.5, 0.2237], ["Si", 0.1667, 0.8333, 0.2237], ["Si", 0.0, 0.0, 0.2237], ["Si", 0.1667, 0.3333, 0.2237], ["Si", 0.3333, 0.6667, 0.2237], ["Si", 0.3333, 0.1667, 0.2237], ["Si", 0.5, 0.5, 0.2237], ["Si", 0.6667, 0.8333, 0.2237], ["Si", 0.5, 1.0, 0.2237], ["Si", 0.6667, 0.3333, 0.2237], ["Si", 0.8333, 0.6667, 0.2237], ["Si", 0.8333, 0.1667, 0.2237], ["C", 0.1667, 0.6667, 0.2377], ["C", 0.3333, 0.0, 0.2377], ["C", 0.1667, 0.1667, 0.2377], ["C", 0.3333, 0.5, 0.2377], ["C", 0.5, 0.8333, 0.2377], ["C", 0.5, 0.3333, 0.2377], ["C", 0.6667, 0.6667, 0.2377], ["C", 0.8333, 0.0, 0.2377], ["C", 0.6667, 0.1667, 0.2377], ["C", 0.8333, 0.5, 0.2377], ["C", 0.0, 0.8333, 0.2377], ["C", 0.0, 0.3333, 0.2377], ["H", 0.1667, 0.6667, 0.2615], ["H", 0.3333, 0.0, 0.2615], ["H", 0.1667, 0.1667, 0.2615], ["H", 0.3333, 0.5, 0.2615], ["H", 0.5, 0.8333, 0.2615], ["H", 0.5, 0.3333, 0.2615], ["H", 0.6667, 0.6667, 0.2615], ["H", 0.8333, 0.0, 0.2615], ["H", 0.6667, 0.1667, 0.2615], ["H", 0.8333, 0.5, 0.2615], ["H", 0.0, 0.8333, 0.2615], ["H", 0.0, 0.3333, 0.2615], ["O", 0.0731, 0.2619, 0.7466], ["O", 0.4876, 0.86, 0.9222], ["Si", 0.4699, 0.2986, 0.7691], ["Si", 0.595, 0.4495, 0.6677], ["O", 0.639, 0.3856, 0.7629], ["Si", 0.4223, 0.8471, 0.8569], ["O", 0.4832, 0.4967, 0.9667], ["O", 0.1343, 0.0428, 0.9171], ["O", 0.2278, 0.892, 0.7937], ["O", 0.2661, 0.8314, 0.8656], ["N", 0.9789, 0.2941, 0.6941], ["Si", 0.3215, 0.8135, 0.656], ["O", 0.2129, 0.8792, 0.7377], ["O", 0.9999, 0.4979, 0.6432], ["O", 0.3552, 0.0645, 0.6957], ["O", 0.0089, 0.4752, 0.9629], ["N", 0.1755, 0.1851, 0.6986], ["O", 0.8564, 0.9864, 0.6854], ["O", 0.5117, 0.0259, 0.9646], ["Si", 0.6344, 0.4976, 0.8758], ["O", 0.5033, 0.684, 0.7315], ["O", 0.8263, 0.6891, 0.9639], ["O", 0.2099, 0.6577, 0.9155], ["O", 0.3059, 0.7951, 0.6914], ["O", 0.8088, 0.2524, 0.8659], ["Si", 0.3094, 0.1716, 0.6801], ["O", 0.2895, 0.4694, 0.6967], ["Si", 0.5102, 0.8202, 0.7472], ["Si", 0.2435, 0.9911, 0.7651], ["Ti", 0.1362, 0.0795, 0.8769], ["O", 0.9884, 0.7176, 0.9047], ["O", 0.1744, 0.6295, 0.8086], ["O", 0.4131, 0.3176, 0.9255], ["Si", 0.3551, 0.4209, 0.942], ["Ti", 0.4563, 0.5021, 0.7163], ["O", 0.1486, 0.0691, 0.7585], ["O", 0.4302, 0.7074, 0.8676], ["O", 0.3222, 0.9731, 0.9212], ["Si", 0.4511, 0.2411, 0.8346], ["Si", 0.0182, 0.3395, 0.9466], ["O", 0.879, 0.5273, 0.6947], ["O", 0.5991, 0.3557, 0.8556], ["O", 0.6731, 0.4568, 0.9081], ["Si", 0.8273, 0.6404, 0.7091], ["O", 0.9077, 0.7969, 0.6936], ["Si", 0.4815, 0.0054, 0.9296], ["Si", 0.3769, 0.5481, 0.8803], ["O", 0.3273, 0.6746, 0.6433], ["N", 0.649, 0.5579, 0.6986], ["Si", 0.0223, 0.502, 0.8218], ["O", 0.6398, 0.3376, 0.9621], ["Si", 0.3622, 0.6944, 0.9305], ["Ti", 0.8417, 0.4625, 0.7614], ["Ti", 0.1176, 0.6846, 0.8855], ["O", 0.8357, 0.6967, 0.644], ["Si", 0.2977, 0.7862, 0.7984], ["Si", 0.9697, 0.3227, 0.7343], ["Si", 0.1536, 0.324, 0.6827], ["O", 0.3769, 0.7682, 0.7692], ["Si", 0.8416, 0.1226, 0.6797], ["N", 0.3901, 0.5594, 0.9182], ["Si", 0.6776, 0.0853, 0.7328], ["O", 0.8932, 0.4905, 0.8007], ["O", 0.1831, 0.8221, 0.6432], ["O", 0.0195, 0.4848, 0.7449], ["O", 0.8228, 0.8279, 0.9143], ["O", 0.1515, 0.8558, 0.964], ["O", 0.7689, 0.6524, 0.8674], ["O", 0.5567, 0.9852, 0.8723], ["O", 0.0191, 0.3516, 0.827], ["O", 0.6973, 0.0996, 0.6966], ["O", 0.4314, 0.8535, 0.8213], ["Si", 0.8568, 0.8535, 0.6632], ["O", 0.0219, 0.1525, 0.8708], ["O", 0.4103, 0.1243, 0.764], ["O", 0.0052, 0.8983, 0.865], ["O", 0.6864, 0.8346, 0.9641], ["O", 0.6771, 0.9511, 0.7516], ["O", 0.5144, 0.1329, 0.8314], ["O", 0.5734, 0.1766, 0.9144], ["O", 0.4675, 0.9621, 0.6451], ["O", 0.7022, 0.8338, 0.6453], ["O", 0.9707, 0.9727, 0.9644], ["O", 0.9971, 0.9783, 0.6435], ["O", 0.4881, 0.4982, 0.8693], ["O", 0.8311, 0.1776, 0.646], ["Si", 0.3333, 0.9254, 0.7128], ["Si", 0.1905, 0.2133, 0.738], ["N", 0.6826, 0.3674, 0.6501], ["O", 0.8791, 0.1953, 0.9631], ["O", 0.4357, 0.3127, 0.8044], ["O", 0.0156, 0.5464, 0.8571], ["N", 0.1831, 0.35, 0.9596], ["Si", 0.5699, 0.3232, 0.9297], ["Si", 0.214, 0.9992, 0.9424], ["Si", 0.8938, 0.7766, 0.888], ["O", 0.3075, 0.1746, 0.8552], ["O", 0.0035, 0.3409, 0.9116], ["O", 0.3095, 0.1501, 0.6448], ["O", 0.4487, 0.3305, 0.686], ["N", 0.37, 0.3461, 0.7459], ["N", 0.7931, 0.2483, 0.746], ["Si", 0.8265, 0.8313, 0.95], ["O", 0.3421, 0.6812, 0.9656], ["O", 0.1589, 0.323, 0.6466], ["O", 0.2176, 0.439, 0.8695], ["Ti", 0.0182, 0.3192, 0.8685], ["Ti", 0.8624, 0.3978, 0.6693], ["Ti", 0.6273, 0.1767, 0.8667], ["O", 0.4888, 0.9607, 0.7295], ["O", 0.5181, 0.5038, 0.6436], ["O", 0.8614, 0.6311, 0.7437], ["O", 0.305, 0.1344, 0.9653]]}, "definitions": "The barrier for holes is the channel's valence edge less the insulator's, and that for electrons is the insulator's conduction edge less the channel's. By our own rule, the glass's valence edge passes over one filled level for every 20 anions, which in oxides usually puts it 0.2 to 0.7 eV under the highest, and with nitrogen can put it further. Its conduction edge passes over up to as many empty levels that are spread over fewer than ten atoms.", "run_times": ["r²SCAN and HSE06 on the channel's crystal (8 atoms): 8 s on 16 vCPUs (Intel Xeon).", "melt, quench and vibrations of the glass with PET-MAD, 6 runs (116 atoms): 2,561 to 2,648 s each on 4 vCPUs (AMD EPYC).", "r²SCAN relaxation of the glass in the DFT code, 6 runs (116 atoms): 139 to 370 s each on 16 vCPUs (Intel Xeon).", "levels of the glass in the DFT code, once with HSE06 and twice with dielectric-dependent PBE0, 6 runs (116 atoms): 276 to 743 s each on 16 vCPUs (Intel Xeon).", "melt and quench of the insulator on the channel with PET-MAD, 10 runs (281 atoms): 1,237 to 2,406 s each on 16 vCPUs (AMD EPYC).", "r²SCAN relaxation of the stack in the DFT code, 10 runs (377 atoms): 210 to 534 s each on 16 vCPUs (Intel Xeon)."]}